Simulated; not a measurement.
{"formula": "P2Se", "space_group": "P2_1/m", "property": "lattice thermal conductivity", "of": {"temperature_K": 300}, "method": {"name": "the phonons' Boltzmann equation with three-phonon, four-phonon and isotope scattering, and wave-like tunnelling between branches, on forces from r²SCAN+rVV10", "program": "The DFT code, phono3py 4.13 and FourPhonon 1.3, with our own scripts for the force constants", "known_error": "In our test of r²SCAN+rVV10 near 300 K on 14 crystals of layers or chains, and none of molecules, it was typically a factor of 1.4 from the measured value, and mostly too high."}, "notes": ["The conductivity is a mean over directions, for the perfect lattice as it is at 0 K, whether or not that survives to this temperature.", "The force constants were fitted to the forces in 244 randomly displaced supercells, with Born charges found by perturbation theory with r²SCAN.", "Across weak bonds the value is the least sure: in three layered crystals, other random supercells moved it by 11 to 24%, and the ratio of the best direction to the worst by up to 37%.", "The strongest bonds set the cubic forces' share, which says little of a loosely held atom.", "The carriers' medians are weighted by the heat that each mode carries, and that of the free path needn't be the product of the other two. These medians follow whichever modes still carry the heat, so more scattering can raise them.", "The carriers' speed along a direction is only its part that way, and the figures that name no direction are of the mean.", "Branches are counted from the lowest at each wavevector.", "The phonons' mesh has 1,881 wavevectors, and a listed mode's share of the heat is that of all its equivalent wavevectors together. The modes nearest Γ also stand for the longer waves that the mesh misses, so their shares, and those of the lowest frequencies, depend on the mesh.", "Tunnelling between branches is in the conductivity, and is left out of the shares of the heat and of the medians.", "The grains' walls are taken to scatter every phonon. The values by axis within one grain include tunnelling.", "An element's sites are numbered in the order in which the structure lists them.", "Wavevectors q are in the reciprocal axes of the conventional cell."], "caution": "The crystal's structure or ground state is in some doubt; see the notes after the results.", "values": {"conductivity_W_per_m_K": 8.8, "conductivity_by_axis_W_per_m_K": {"a": 4.8, "b": 20, "c": 1.9}, "principal_conductivities_W_per_m_K": [1.5, 4.8, 20], "isotopically_pure_conductivity_W_per_m_K": 9.1, "conductivity_in_100_nm_grains_W_per_m_K": 5.8, "conductivity_by_axis_within_one_100_nm_grain_W_per_m_K": {"a": 3.0, "b": 14, "c": 0.93}, "frequency_below_which_heat_is_carried_in_100_nm_grains_cm-1": {"50%": 96, "90%": 216}, "percent_of_heat_by_the_lowest_three_branches_in_100_nm_grains": 53, "lattice_thermal_diffusivity_mm2_per_s": 5.1, "isochoric_heat_capacity_MJ_per_m3_K": 1.72, "heat_carriers": {"median_free_path_nm": 38, "median_speed_km_per_s": 2.5, "median_lifetime_ps": 13, "percent_of_heat_capacity_that_carries_half_the_heat": 2.9}, "heat_carriers_along_the_best_direction": {"median_speed_km_per_s": 2.5, "median_lifetime_ps": 11, "percent_of_heat_capacity_that_carries_half_the_heat": 2.7}, "heat_carriers_along_the_worst_direction": {"median_speed_km_per_s": 1.4, "median_lifetime_ps": 52, "percent_of_heat_capacity_that_carries_half_the_heat": 0.11}, "frequency_below_which_heat_is_carried_cm-1": {"50%": 63, "90%": 195}, "percent_of_heat_by_frequency_cm-1": {"0 to 50": 40, "50 to 100": 25, "100 to 150": 19, "150 to 200": 6, "200 to 250": 3, "250 to 300": 2, "over 300": 4}, "percent_of_heat_by_branch": {"1": 17, "2": 17, "3": 32, "4": 8, "5": 4, "6": 5, "7 to 18": 17}, "modes_that_carry_the_most_heat": [{"branch": 3, "at": "q = (0, 1/19, 1/9)", "equivalent_wavevectors": 4, "frequency_cm-1": 38, "speed_km_per_s": 6.0, "lifetime_ps": 71, "percent_of_heat": 3.3}, {"branch": 3, "at": "q = (0, 1/19, 0)", "equivalent_wavevectors": 2, "frequency_cm-1": 35, "speed_km_per_s": 6.5, "lifetime_ps": 61, "percent_of_heat": 1.9}, {"branch": 3, "at": "q = (1/11, 1/19, 0)", "equivalent_wavevectors": 4, "frequency_cm-1": 43, "speed_km_per_s": 5.7, "lifetime_ps": 36, "percent_of_heat": 1.6}, {"branch": 3, "at": "q = (1/11, 1/19, −1/9)", "equivalent_wavevectors": 4, "frequency_cm-1": 43, "speed_km_per_s": 5.5, "lifetime_ps": 33, "percent_of_heat": 1.3}, {"branch": 1, "at": "q = (0, 1/19, 0)", "equivalent_wavevectors": 2, "frequency_cm-1": 15, "speed_km_per_s": 2.9, "lifetime_ps": 170, "percent_of_heat": 1.1}, {"branch": 3, "at": "q = (0, 1/19, 2/9)", "equivalent_wavevectors": 4, "frequency_cm-1": 44, "speed_km_per_s": 5.1, "lifetime_ps": 38, "percent_of_heat": 1.0}, {"branch": 3, "at": "q = (1/11, 1/19, 1/9)", "equivalent_wavevectors": 4, "frequency_cm-1": 46, "speed_km_per_s": 5.4, "lifetime_ps": 27, "percent_of_heat": 0.8}, {"branch": 3, "at": "q = (0, 0, 1/9)", "equivalent_wavevectors": 2, "frequency_cm-1": 15, "speed_km_per_s": 2.9, "lifetime_ps": 140, "percent_of_heat": 0.8}], "heat_capacity_weighted_anharmonic_linewidth_percent_of_frequency": 0.87, "cubic_forces_at_classical_thermal_displacements_percent_of_harmonic": 16, "four_phonon_percent_of_heat_carrying_phonons_scattering": 9, "tunnelling_percent_of_conductivity": 1}, "structure": {"cell": {"a": 5.28, "b": 3.391, "c": 7.475, "beta": 107.5}, "sites": [["P", "2e", 0.0317, 0.25, 0.1048], ["P", "2e", 0.6186, 0.25, 0.133], ["Se", "2e", 0.311, 0.25, 0.6459]], "relaxed_in": "r²SCAN+rVV10", "starting_structure": "a calculated one from the Alexandria database"}, "ground_state": {"method": "r²SCAN+rVV10", "program": "dft", "energy_above_hull_meV_per_atom": 38, "magnetic_order": "none"}, "notes_on_the_results": {"notes": ["The direction of the lowest principal value lies 4° from the normal to a and b.", "The conductivity would be 12% higher without four-phonon scattering, and 6% lower in the relaxation-time approximation.", "Our own correction for the longest sound waves, which phono3py's mesh samples poorly, gives 8% of the conductivity.", "By the fitted force constants, the lowest optical mode at Γ is 79 cm⁻¹, moving the atoms mostly along a, with 97% of its kinetic energy on Se; and the lowest mode of the waves that double the cell, at q = (0, 0, 1/2), is 29 cm⁻¹, moving the atoms mostly along a, with 54% of its kinetic energy on Se and 46% on P (23% on P1 and 23% on P2). Under 40 cm⁻¹ the fit can be off by tens of cm⁻¹, and can hide a weak instability. A mode can be low because its atoms are heavy, so these shares needn't show which atom is held most loosely.", "A separate calculation of its harmonic spectrum, by frozen waves, found no imaginary mode at its own wavevectors.", "The remaining notes are on the crystal's structure and ground state.", "In r²SCAN+rVV10, a gap as narrow as this crystal's is often half the real one, or less."]}, "run_times": {"this_property": ["Drawing of randomly displaced supercells: 1 s on 4 vCPUs (AMD EPYC).", "r²SCAN+rVV10 single point, 248 runs: from 6 s (18 atoms, 36 k-points) to 27 s (30 atoms, 80 k-points) on 16 vCPUs (AMD EPYC), summing to 49 min.", "r²SCAN DFPT permittivity and Born charges with their ground state (6 atoms, 288 k-points, 1,152-point k-mesh for the density and further k-points of its own for the field's response): 88 s on 16 vCPUs (AMD EPYC).", "phono3py and FourPhonon, phonon Boltzmann transport with three-phonon scattering and randomly sampled four-phonon processes, after a fit of force constants to given forces (6 atoms, 1,881 three-phonon q-points): 4.5 min on 16 vCPUs (AMD EPYC).", "Together these used 15 vCPU-hours."]}}